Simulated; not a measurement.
{"capacitor": "A film of polar (Pca2₁) HfO₂ (001), 8 cation planes thick, at the polar bulk's lattice, between V(110) electrodes", "model": "It's a periodic stack at 0 K, which starts as one domain with abrupt, coherent interfaces, though the search may move their outermost anions. One slab of the electrode joins the film's top to the next image's bottom, which shorts the capacitor. The cell's area is 78.5 Å², each plane has 6 of the film's cations, and the electrodes are strained onto it. Unless a change is named, the film starts stoichiometric, with each face ending in half of a plane of O, one for each outermost cation. Polarisation is counted from the cubic fluorite's, with every O kept between its two planes of cations.", "method": "Plane-wave PAW DFT in VASP 6.6.1 at 520 eV, with 2 irreducible k-points, Gaussian smearing of 0.15 eV and no spin. For each face the learned potential PET-MAD proposed structures, from a basin-hopping search of the registry and the outermost atoms' places, at one orientation of the electrode. Where it found several low ones, they were ranked by three DFT steps each, in a film of 6 cation planes whose middle was held as in the bulk. The whole stack's atoms and its third cell vector were then relaxed in r²SCAN+rVV10, with PET-MAD proposing the steps. Every other method is a single point on that structure. A barrier is the distance from the Fermi level to the film's band edge, extrapolated to its outermost cations along the straight line of the electrostatic potential at its middle's atoms, whose slope is the field. In a polar (001) fluorite that line is fitted with a tail from each face, which falls to 31% a plane, so its field is the one that the middle would have without the faces' distortions. r²SCAN+rVV10's edges are those of a crystal that repeats the film's middle, on a Γ-centred mesh and without spin–orbit coupling. Each other method's edges are those, moved by its difference from r²SCAN+rVV10 in the bulk. r²SCAN+rVV10, PBEsol, LDA and RPBE, whose gaps are too small, are each self-consistent in the whole stack. The values with HSE06's edges keep r²SCAN+rVV10's potential and Fermi level in the stack. The polarisation is the Berry phase of the crystal that repeats the middle, and the displacement field adds the electrons' response to the film's field, by PBEsol's optical permittivity. A layer's offset is null where it lacks a fifth or more of the bulk's anions. A contact is a pair within 1.2 times the sum of its covalent radii, and isn't a bond where anions lie between two metals.", "known_errors": "These ideal interfaces miss our marks against measured ones, which are rough, oxidised and full of defects. Our 52 barriers with HSE06's edges are a mean of 0.6 eV (28%) off, counting three that we couldn't calculate as wholly wrong, and their changes between electrodes 0.47 eV (94%), with 71% of signs right. In GaN the Fermi level always came out too near the valence band, by up to 1.2 eV. In our own tests, HSE06 in the whole stack differed from its edges alone by a mean of 0.15 eV, and by up to 0.7 (25%). An electrode twice as thick moved two stacks' barriers by up to 0.07 eV (3%), and Quantum ESPRESSO matched VASP's PBEsol barriers to a mean of 0.01 eV (under 1%). The barriers' changes on switching also miss our mark. Eight are a mean of 0.7 eV (130%) from measured ones, which is worse than guessing no change. SrRuO₃'s screening length on BaTiO₃ is 2.1 and 3.4 times two measured ones. An electrode twice as thick moved two stacks' changes by 0.05 eV (14 and 10%). Faces of nearly the same energy can have very different barriers, and the search can miss a lower one. Between HfO₂, Hf₀.₅Zr₀.₅O₂ and ZrO₂ on one electrode, beyond the usual shift between those films, 30% of the barriers differed by over 0.25 eV (14% of their mean), and the worst by 2.5 eV, which can reverse the change on switching. So such a difference may come from the face that was found, and not from the film or electrode.", "numerical_checks": "The relaxation took 12 DFT points, and left a largest force of 0.018 eV/Å. With the faces' tails fitted, r²SCAN+rVV10's voltage across the film, as the top's barrier less the bottom's, is -0.31 V, where a plain line gives -0.37. A single point with spin gave no converged result. A finer k-mesh moves PBEsol's barriers by up to 0.013 eV (0.3% of its gap), and the voltage across the film from -0.221 to -0.229 V (by 4%).", "the_film's_bulk": {"lattice": "stress-free", "atoms_in_its_cell": 12, "that_cell's_r²SCAN+rVV10_edges_A": [5.221, 5.012, 5.035], "angles_deg": [90.0, 90.0, 90.0], "gaps_eV": {"r²SCAN+rVV10": 4.95, "PBEsol": 4.36, "LDA": 4.28, "RPBE": 4.54, "TASK": 5.82, "HSE06": 6.12}, "the_polar_phase's_r²SCAN+rVV10_polarisation_across_the_film_uC_per_cm2": 54.8, "its_PBEsol_optical_permittivity": 5.0}, "the_electrodes": {"crystal": "bcc V", "face": "V(110)", "r²SCAN+rVV10_bulk_a_b_c_A": [2.979, 2.979, 2.979], "principal_strains_to_fit_the_film_percent": [3.0, 1.2], "atomic_planes": 5, "atoms_in_its_first_plane": {"V": 12}}, "on_switching": {"about": "The downward state is the upward one inverted. Each polarity has its own lowest interfaces, so these include any change in their bonding or registry, which a real electrode may not follow. The effective screening length is ε₀ times the barrier's change over the displacement field's, and is negative where that bonding outweighs the imperfect screening.", "either_electrode": {"electron_barrier_with_the_polarisation_pointing_away_less_towards_it_eV": {"r²SCAN+rVV10": 0.31, "PBEsol": 0.22, "LDA": 0.2, "RPBE": 0.25, "the_methods_agree_in_sign": "yes", "PBEsol_on_a_finer_k-mesh": 0.23}, "r²SCAN+rVV10_effective_screening_length_A": 0.027}}, "polarised_upwards": {"outcome": "It stays polar, with 95% of the bulk's polarisation across its middle.", "between_the_outermost_cation_planes_A": 17.55, "barriers_at_the_bottom_and_top_eV": {"HSE06's edges on r²SCAN+rVV10's line-up": {"for_electrons": [1.77, 1.45], "for_holes": [4.35, 4.67]}, "r²SCAN+rVV10": {"for_electrons": [1.34, 1.03], "for_holes": [3.6, 3.92]}, "PBEsol": {"for_electrons": [1.13, 0.91], "for_holes": [3.23, 3.45]}, "LDA": {"for_electrons": [1.05, 0.85], "for_holes": [3.23, 3.43]}, "RPBE": {"for_electrons": [1.22, 0.97], "for_holes": [3.32, 3.57]}, "PBEsol_on_a_finer_k-mesh": {"for_electrons": [1.13, 0.9], "for_holes": [3.24, 3.47]}}, "upward_field_in_the_film_MV_per_cm": {"r²SCAN+rVV10": -1.8, "PBEsol": -1.3, "LDA": -1.1, "RPBE": -1.4}, "r²SCAN+rVV10_in_the_middle": {"upward_polarisation_of_its_structure_at_no_field_uC_per_cm2": 52.1, "upward_displacement_field_uC_per_cm2": 51.3, "strain_across_the_film_percent": 0.1}, "r²SCAN+rVV10_cation_planes_from_the_bottom": {"height_A": [0.0, 2.49, 5.01, 7.53, 10.06, 12.57, 15.1, 17.55], "cations'_offset_above_their_layer's_anions_A": [null, 0.27, 0.27, 0.28, 0.28, 0.28, 0.27, null], "that_offset_in_the_bulk_A": [0.29, 0.29, 0.29, 0.29, 0.29, 0.29, 0.29, 0.29], "states_at_the_Fermi_level_per_eV_and_cation": [0.14, 0.0088, 0.00059, 6.7e-05, 0.00021, 0.0023, 0.028, 0.29], "cations'_mean_Bader_charge_e": [2.35, 2.66, 2.66, 2.66, 2.66, 2.66, 2.64, 2.04]}, "r²SCAN+rVV10_interfaces": {"bottom": {"outermost_cations_to_the_electrode's_first_plane_A": 2.7, "that_plane's_buckling_A": 0.32, "outermost_non-metals'_heights_beyond_those_cations_A": {"O": [1.34, 1.35, 1.39, 1.4, 1.4, 1.43]}, "contacts_from_the_film_to_the_electrode": [{"pair": "O–V", "per_nm2": 22.9, "shortest_and_mean_A": [1.98, 2.08]}, {"pair": "Hf–V", "per_nm2": 33.1, "shortest_and_mean_A": [2.75, 3.43]}], "Bader_charge_of_the_electrode's_nearer_half_e_per_nm2": 4.7, "outermost_non-metals'_mean_Bader_charges_e": {"O": -1.36}, "search": "PET-MAD relaxed 192 structures, and DFT tried 4. In J/m² over the chosen one they had 0.00, 0.10, 0.14, 0.10 in r²SCAN+rVV10, roughly, and 0.00, 0.07, 0.08, 0.09 on PET-MAD."}, "top": {"outermost_cations_to_the_electrode's_first_plane_A": 2.45, "that_plane's_buckling_A": 0.47, "outermost_non-metals'_heights_beyond_those_cations_A": {"O": [0.4, 0.84, 1.01, 1.04, 1.06, 1.12]}, "contacts_from_the_film_to_the_electrode": [{"pair": "O–V", "per_nm2": 19.1, "shortest_and_mean_A": [1.91, 2.1]}, {"pair": "Hf–V", "per_nm2": 34.4, "shortest_and_mean_A": [2.61, 3.22]}], "Bader_charge_of_the_electrode's_nearer_half_e_per_nm2": 3.15, "outermost_non-metals'_mean_Bader_charges_e": {"O": -1.35}, "search": "PET-MAD relaxed 192 structures, and DFT tried 4. In J/m² over the chosen one they had 0.10, 0.11, 0.07, 0.00 in r²SCAN+rVV10, roughly, and -0.06, -0.03, -0.03, 0.00 on PET-MAD."}}, "r²SCAN+rVV10_structure": {"formula": "O96Hf48V60", "cell_A": [[5.221, 0.0, 0.0], [0.0, 15.035, 0.0], [-1.789, 3.192, 30.873]], "only_these_atoms_are_printed": "those from 0.7 Å inside the outermost cations' planes to 3.7 Å outside", "atoms_x_y_z_A": "V 1.57 7.37 -2.86; V 0.71 4.97 -2.85; V 5.17 9.83 -2.75; V 4.11 7.38 -2.75; V 3.37 5.01 -2.72; V 3.50 12.33 -2.70; V 2.26 2.53 -2.70; V 4.72 14.80 -2.67; V 0.93 12.29 -2.65; V 2.55 9.91 -2.63; V 4.89 2.35 -2.56; V 2.11 14.99 -2.53; O 1.22 8.79 -1.43; O 3.86 8.86 -1.40; O 0.94 3.54 -1.40; O 3.56 3.55 -1.39; O 0.87 13.81 -1.35; O 3.49 13.90 -1.34; Hf 2.51 7.61 -0.07; Hf 5.07 4.92 -0.05; Hf 5.12 9.96 -0.01; Hf 2.44 12.63 0.02; Hf 2.42 2.55 0.05; Hf 5.03 14.96 0.06; O 0.79 6.59 0.65; O 3.40 5.93 0.66; O 3.39 10.96 0.69; Hf 2.51 0.15 17.33; Hf 5.03 12.32 17.33; Hf 0.12 7.68 17.60; Hf 2.75 4.91 17.64; Hf 2.74 9.85 17.67; Hf 0.08 2.61 17.74; O 4.35 0.83 17.95; O 1.88 1.77 18.39; O 1.62 6.47 18.56; O 4.13 6.33 18.59; O 1.17 11.44 18.61; O 3.64 11.52 18.67; V 4.30 0.48 19.83; V 5.01 10.49 19.85; V 0.33 5.59 19.91; V 2.18 3.14 19.94; V 4.09 8.18 19.95; V 3.57 13.11 19.97; V 1.50 8.12 19.98; V 0.90 13.13 19.99; V 1.68 0.56 20.08; V 2.37 10.72 20.11; V 2.93 5.76 20.13; V 4.75 3.27 20.29"}}, "run_times": ["r²SCAN+rVV10 relaxation of the film's bulk crystal in VASP (12 atoms): 678 s on 32 vCPUs (AMD EPYC).", "r²SCAN+rVV10, PBEsol, LDA, RPBE, TASK band edges of the film's bulk crystal in VASP (12 atoms): 100 s on 32 vCPUs (AMD EPYC).", "HSE06 band edges of the film's bulk crystal in VASP (12 atoms): 1,671 s on 32 vCPUs (AMD EPYC).", "r²SCAN+rVV10 Berry phases and PBEsol optical permittivity of the film's bulk crystal in VASP (12 atoms): 1,045 s on 32 vCPUs (AMD EPYC).", "r²SCAN+rVV10 relaxation of an electrode's bulk crystal in VASP (2 atoms): 310 s on 16 vCPUs (AMD EPYC).", "search for an interface's structure with the learned potential PET-MAD, 2 runs (132 atoms): 800 to 821 s each on 32 vCPUs (AMD EPYC).", "first relaxation of a capacitor with the learned potential PET-MAD, 8 runs (168 to 204 atoms): 12 to 20 s each on 8 vCPUs (Intel Xeon).", "r²SCAN+rVV10 relaxation of a capacitor in VASP, with steps from PET-MAD, 9 runs (168 to 204 atoms): 2,677 to 8,394 s each on 32 vCPUs (AMD EPYC, Intel Xeon).", "r²SCAN+rVV10 single point of a capacitor in VASP, with Bader charges by critic2 (204 atoms): 2,390 s on 32 vCPUs (AMD EPYC).", "PBEsol, LDA, RPBE single points of a capacitor in VASP (204 atoms): 2,617 s on 32 vCPUs (AMD EPYC).", "PBEsol single point of a capacitor in VASP (204 atoms): 1,877 s on 32 vCPUs (AMD EPYC).", "r²SCAN+rVV10 single point of a capacitor with spin in VASP (204 atoms): 3,328 s on 32 vCPUs (AMD EPYC).", "r²SCAN+rVV10 single point of a capacitor with spin in VASP, with no result as it passed its time limit: 28,804 s on 32 vCPUs (AMD EPYC).", "single points of a capacitor in VASP, with no result: 2,944 s on 32 vCPUs (AMD EPYC).", "r²SCAN+rVV10 band edges and Berry phase of a crystal that repeats the film's middle in VASP (12 atoms): 95 s on 32 vCPUs (AMD EPYC)."]}